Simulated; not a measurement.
{"formula": "LaCu3Se3", "space_group": "R-3", "property": "Bader charges", "method": {"name": "r²SCAN, with Bader's analysis of the density", "program": "our DFT code", "known_error": "In our tests on over 100 crystals, our DFT code's and VASP's mean charges of an element differed by 0.01 e in the median, and by about 0.3 e at most, in perchlorates, where our DFT code's match a calculation with all the electrons."}, "notes": ["A Bader charge is not an oxidation state: in a salt it's usually smaller, and in an alloy it also counts how the atoms share the space.", "Our own script averages the atoms' charges, and gives any maximum of the density on a bond between two like atoms of a non-metal or metalloid to those atoms.", "The remaining notes are on the crystal's structure and ground state.", "r²SCAN puts Cu's and Ag's filled d levels too high, so such a compound's gap is typically 0.6 to 1.1 eV too narrow, and can close."], "structure": {"cell": {"a": 7.06, "c": 20.625}, "sites": [["La", "6c", 0, 0, 0.1665], ["Cu", "18f", 0.0034, 0.3521, 0.6249], ["Se", "18f", 0.0011, 0.3233, 0.4123]], "relaxed_in": "r²SCAN", "starting_structure": "a calculated one from the Alexandria database"}, "values": {"mean_charges_e": {"La": 1.72, "Cu": 0.38, "Se": -0.95}, "mean_basin_volumes_Å3": {"La": 21.3, "Cu": 14.4, "Se": 27.9}}, "ground_state": {"method": "r²SCAN", "program": "our DFT code", "energy_above_hull_meV_per_atom": 38, "magnetic_order": "none"}, "run_times": {"this_property": ["Our DFT code, r²SCAN single point with Bader charges (14 atoms, 162 k-points): 38 s on 4 vCPUs (AMD EPYC)."]}}